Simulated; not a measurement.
{"formula": "MnAl2Te4", "space_group": "I-42m", "property": "relaxed structure and formation energy", "method": {"name": "r²SCAN+rVV10", "program": "our DFT code", "known_error": "On compounds with a large volume per atom in our tests, it missed measured formation enthalpies by 0.06 eV per atom and volumes by 1.7% on average. Its competing phases and elements may have used any of our builds. Put on one zero, their energies agreed within 0.13 meV per atom in nine of ten, but about one magnetic run in fifty ended in another state."}, "notes": ["A learned potential took the relaxation's first steps, and DFT finished it. No distortion of lower symmetry was looked for, except any that an order of spins or orbitals brings, so the crystal may be unstable against one.", "The values with spin–orbit coupling rest on a further run, with no atom moved and the spins started along c. All the others leave it out. In our tests on six compounds, our DFT code and VASP differed by 0.01 eV per atom on average in the coupling's effect on the formation energy.", "The hull is built from a list of measured and predicted phases of these elements, in the same method. Most of those were relaxed by a learned potential and then loosely by DFT, which in a few left the potential's cell as it was.", "In our tests the cohesive energies of 22 transition metals missed by 0.4 eV per atom on average, and a compound carries its elements' errors in proportion.", "The formation energy is relative to antiferromagnetic δ-Mn (lower in r²SCAN+rVV10 than its usual form), fcc Al and trigonal Te.", "A real form can lie above another if it is made at high pressure or temperature. DFT can also misrank two forms, as r²SCAN puts rutile above anatase, and hcp Co above bcc.", "Its gap is called direct or indirect in the zone of the magnetic cell, which is twice as large as the crystal's primitive cell and folds its bands.", "Without a U, the gap in r²SCAN+rVV10 of a compound with moments on an open d shell can be several times too narrow.", "With spin–orbit coupling a gap in r²SCAN+rVV10 is usually too narrow, so it needn't be nearer the real one than the gap without.", "r²SCAN+rVV10 can choose the wrong magnetic order, or give one to a crystal that really has none."], "structure": {"cell": {"a": 5.928, "c": 12.443}, "sites": [["Mn", "2a", 0, 0, 0], ["Al", "4d", 0, 0.5, 0.25], ["Te", "8i", 0.2306, 0.2306, 0.3783]], "relaxed_in": "r²SCAN+rVV10", "before_relaxation": {"source": "a calculated one from the Materials Project", "space_group": "I-42m", "cell": {"a": 5.958, "c": 12.607}, "sites": [["Mn", "2a", 0, 0, 0], ["Al", "4d", 0, 0.5, 0.25], ["Te", "8i", 0.2332, 0.2332, 0.3768]]}}, "values": {"formation_energy_eV_per_atom": -0.539, "energy_above_hull_meV_per_atom": 10, "cohesive_energy_eV_per_atom": 3.53, "band_gap_eV": 1.41, "gap_is_direct": false, "least_direct_gap_eV": 1.72, "density_g_per_cm3": 4.7, "volume_Å3_per_atom": 31.24, "magnetic_order": "antiferromagnetic", "kind_of_order_is_decided_in_this_method": true, "net_moment_μB_per_formula_unit": 0.0, "formation_energy_with_spin_orbit_eV_per_atom": -0.529, "band_gap_with_spin_orbit_eV": 1.24, "dimensions_of_bonding": 3, "is_polar": false, "nearest_neighbours_Å": {"Al–Te": 2.64, "Mn–Te": 2.72}, "neighbours": {"Mn": "4 Te at 2.72 Å [MnTe₄ tetrahedron]", "Al": "4 Te at 2.64 Å [AlTe₄ tetrahedron]", "Te": "2 Al at 2.64 Å and 1 Mn at 2.72 Å"}, "lowest_mixture_of_other_formulas": [{"formula": "Al2Te3", "space_group": "P2_1/c", "share_of_atoms": 0.714, "formation_energy_eV_per_atom": -0.526, "structure_is_from": "the Materials Project"}, {"formula": "MnTe", "space_group": "P4/nmm", "share_of_atoms": 0.286, "formation_energy_eV_per_atom": -0.568, "structure_is_from": "our own calculations"}], "energy_above_that_mixture_meV_per_atom": -1}, "notes_on_the_results": {"notes": ["Through its 4 Te, Mn shares corners with 8 Al. Through its 4 Te, Al shares corners with 4 Mn and 4 Al (Al–Te–Al 105°).", "The crystal lies 10 meV per atom above another structure of this formula, one built by analogy with a form of MnIn₂Te₄, in space group I-4. That structure has a formation energy of −0.549 eV per atom and 31.5 Å³ per atom, and is listed with 7 atoms in its primitive cell. On its own mesh of k-points, that structure's gap is 1.4 eV in r²SCAN+rVV10 (a full calculation may find another magnetic order, and a gap that differs by about 1 eV).", "The MnTe in the mixture lies 12 meV per atom below its usual form, which is in space group P6_3/mmc (COD 1537607).", "The relaxed crystal is itself among the listed phases, one from the Materials Project, and the Materials Project or the COD lists a sample in its space group."]}, "run_times": {"relaxation_and_ground_state": ["Our DFT code, r²SCAN+rVV10 single point, 9 runs (spin-polarised): from 8 s (7 atoms, 4×4×4 k-mesh, light settings) to 40 s (7 atoms, 200 k-points) on 4 vCPUs, summing to 3.0 min.", "Our DFT code, r²SCAN+rVV10 single point, 2 runs (14 atoms, 128 k-points, spin-polarised): 14 to 34 s each on 16 vCPUs.", "Our DFT code, r²SCAN+rVV10 relaxation (7 atoms, 75 k-points, spin-polarised, 4 steps): 22 s on 4 vCPUs (Intel Xeon 6975P-C).", "Our DFT code, r²SCAN+rVV10 single point with band energies, 3 runs (14 atoms, spin-polarised): from 10 s (25 k-points, bands at 10 k-points) to 44 s (128 k-points, bands at 55 k-points) on 16 vCPUs (AMD EPYC), summing to 78 s.", "Our DFT code, r²SCAN+rVV10+SOC single point with band energies, 2 runs (14 atoms, 25 k-points): 62 s (bands at 10 k-points) and 8.8 min (with a search for the band edges over many further k-points) on 16 vCPUs (AMD EPYC).", "Together these used 3.4 vCPU-hours."]}}